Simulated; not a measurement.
{"formula": "V5Mo4Cr2", "space_group": "P-1", "property": "Bader charges", "method": {"name": "r²SCAN, with Bader's analysis of the density", "program": "our DFT code", "known_error": "In our tests on over 100 crystals, our DFT code's and VASP's mean charges of an element differed by 0.01 e in the median, and by about 0.3 e at most, in perchlorates, where our DFT code's match a calculation with all the electrons."}, "notes": ["Sites are numbered by element in the order of the structure's list, and are given only where an element's atoms differ by 0.05 e or more.", "A Bader charge is not an oxidation state: in a salt it's usually smaller, and in an alloy it also counts how the atoms share the space.", "Our own script averages the atoms' charges, and gives any maximum of the density on a bond between two like atoms of a non-metal or metalloid to those atoms.", "Electrons between the atoms, as in an electride, count as an atom's unless the density has a maximum there.", "The remaining notes are on the crystal's structure and ground state.", "r²SCAN puts the magnetic metals Cr, Fe and Co too low in energy beside many of their compounds, so one that has been made can seem unstable, most of all where that element is among its competing phases.", "r²SCAN can give a metal moments that are too large, or that the real one lacks, and can choose the wrong order."], "structure": {"cell": {"a": 2.656, "b": 6.526, "c": 9.01, "alpha": 92.17, "beta": 95.43, "gamma": 97.62}, "sites": [["V", "1a", 0, 0, 0], ["V", "2i", 0.3637, 0.2658, 0.8155], ["V", "2i", 0.4527, 0.0844, 0.2749], ["Mo", "2i", 0.1789, 0.6412, 0.9095], ["Mo", "2i", 0.275, 0.4538, 0.364], ["Cr", "2i", 0.0913, 0.8259, 0.4551]], "relaxed_in": "r²SCAN", "starting_structure": "a calculated one from the Alexandria database"}, "values": {"mean_charges_e": {"V": 0.39, "Mo": -0.44, "Cr": -0.09}, "charges_of_unlike_sites_e": {"V1": 0.34, "V2": 0.41, "V3": 0.39, "Mo1": -0.5, "Mo2": -0.37}, "mean_basin_volumes_Å3": {"V": 12.0, "Mo": 16.8, "Cr": 13.3}}, "ground_state": {"method": "r²SCAN", "program": "our DFT code", "energy_above_hull_meV_per_atom": 83, "magnetic_order": "antiferromagnetic"}, "run_times": {"this_property": ["Our DFT code, r²SCAN single point with Bader charges (22 atoms, 320 k-points, spin-polarised): 3.2 min on 16 vCPUs (AMD EPYC)."]}}